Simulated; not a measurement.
{"formula": "Ti3IrS8", "space_group": "R-3m", "property": "optical response and colour of a metal", "method": {"name": "r²SCAN+rVV10", "program": "dft", "known_error": "In our tests on 21 metals, its reflectance near 633 nm missed the measured one by 4 percentage points in the median, but by 19 to 28 in copper, TiN and AuAl₂, and in an earlier test by 38 in VN."}, "notes": ["The spectrum is that of independent particles, without local fields or spin–orbit coupling. The free electrons' damping isn't calculated, but taken as 0.1 eV. The transitions between bands are smeared by 0.1 eV, and their lifetimes, which would smooth peaks and dips, are left out.", "A reflectance is a flat surface's at normal incidence, and the colour is that of its mirror reflection in daylight. They and ε are means over polarisations. The film is free-standing and has that mean ε, and the sunlight is AM1.5G. The sphere is far smaller than the wavelength, and a value for a range is a mean over photon energy. The dip is the lowest clear local minimum from 390 to 750 nm, and its place is only rough.", "Local fields would change ε most for light polarised perpendicular to its layers.", "The lowest plasmon is taken as the first energy at which ε₁ rises through zero with an ε₂ under 2, or under 5 if that zero is sharp. The strongest peak of energy loss can lie far higher."], "structure": {"cell": {"a": 6.677, "c": 18.01}, "sites": [["Ti", "9d", 0.5, 0, 0.5], ["Ir", "3b", 0, 0, 0.5], ["S", "6c", 0, 0, 0.2468], ["S", "18h", 0.1653, 0.8347, 0.5803]], "relaxed_in": "r²SCAN+rVV10", "starting_structure": "a calculated one from the Alexandria database"}, "values": {"unscreened_plasma_energy_of_free_electrons_eV": 2.52, "least_unscreened_plasma_energy_over_polarisations_eV": 0.33, "polarisation_of_plasmon_and_onset": "across c", "lowest_plasmon_eV": 7.45, "interband_onset_eV": null, "reflectance_percent": {"450 nm": 31, "550 nm": 37, "633 nm": 31, "650 nm": 30}, "permittivity_at_633_nm": {"ε1": 8.6, "ε2": 6.6}, "dip_in_reflectance": {"wavelength_nm": 410, "reflectance_percent": 27}, "interband_ε2": {"0.5 eV": 1.6, "0.75 eV": 8.0, "1 eV": 12, "1.25 eV": 6.4, "1.5 eV": 7.5, "2 eV": 6.9, "3 eV": 5.5, "5 eV": 9.4}, "colour_CIELAB": {"L*": 66, "a*": -6, "b*": 6, "C*": 9}, "sunlight_absorbed_by_an_opaque_piece_percent": 65, "daylight_through_a_10_nm_film_percent": 43, "width_of_hyperbolic_range_eV": 0.27, "absorption_of_a_small_sphere_in_water_um2_per_um3": {"400 to 700 nm": 12, "700 to 1350 nm": 6.5}, "mean_interband_ε2_from_800_to_2500_nm": 7.5}, "ground_state": {"method": "r²SCAN+rVV10", "program": "dft", "energy_above_hull_meV_per_atom": 86, "magnetic_order": "none"}, "notes_on_the_results": {"notes": ["The free electrons' plasma energy is 2.52 eV (3.1 across c and 0.3 along c). The plasmon is given for light polarised across c, where the crystal conducts best. That polarisation's ε₁ first rises through zero at 0.65 eV, but with an ε₂ of 9.6 that is too damped to count as a plasmon. The lowest zero that is sharp, or has little loss, is the plasmon at 7.45 eV. By axis, the lowest plasmons are: 7.45 eV (a zero at 0.65 eV is too damped) across c and none under 8 eV along c.", "Up to 8 eV, the mean ε₂ of the transitions between bands has local peaks of 12 at 1.0 eV, 8.2 at 1.6 eV, 9.8 at 2.3 eV and 12 at 4.6 eV. For light polarised across c, the ε₂ of the transitions between bands is already over 1 at 0.3 eV, the lowest energy that is looked at, so no onset is given. A clear window, in which it stays under 1 just above the plasmon, is looked for only where the plasmon lies under 5 eV.", "At 633 nm, depending on the polarisation, it reflects 34% across c and 26% along c, a contrast of 8 points.", "Between 0.5 and 5 eV, a small sphere of it in water absorbs with its most prominent peak at 2.80 eV, where its cross-section for each volume is 17 μm² per μm³ and ε is 4.4 + 7.0i for the polarisation that absorbs most. By 5 eV that cross-section has risen further, to 47. The sphere's plasmon needs ε₁ near −3.5 and a small ε₂.", "From 0.3 eV, the lowest energy that is looked at, to 0.57 eV the crystal is hyperbolic: ε₁ is negative for one polarisation and positive for another, and in both larger in size than ε₂. The loss matters least at 0.44 eV, where ε is −34 + 14i across c and 10 + 0.29i along c. Its upper end is set by the negative ε₁, and just beyond it ε is −7.9 + 8.0i across c.", "The remaining notes are on the crystal's structure and ground state.", "The crystal's relaxation began in space group C2/m with 12 atoms in the primitive cell, and ended within 0.03 Å of the higher symmetry of space group R-3m.", "Spin–orbit coupling takes the ground state's density of states at the Fermi level from 0.47 to 0.57 per eV per atom."]}, "run_times": {"this_property": ["r²SCAN+rVV10 single point with independent-particle optics (12 atoms, 288 k-points, 139 bands, k·p interpolation between the k-points): 49 s on 16 vCPUs (AMD EPYC)."]}}